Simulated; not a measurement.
{"formula": "CaMg5As4", "space_group": "P-3m1", "property": "relaxed structure and formation energy", "method": {"name": "r²SCAN", "program": "dft", "known_error": "On compounds other than oxides and halides in our tests, it missed measured formation enthalpies by 0.06 eV per atom and volumes by 1.6% on average. Its competing phases and elements may have used one too. Put on one zero, their energies agreed within 0.13 meV per atom in nine of ten, but about one magnetic run in fifty ended in another state."}, "notes": ["A learned potential took the relaxation's first steps, and DFT finished it. No distortion of lower symmetry was looked for, except any that an order of spins or orbitals brings, so the crystal may be unstable against one.", "The hull is built from a list of measured and predicted phases of these elements, in the same method. Most of those were relaxed by a learned potential and then loosely by DFT, which in a few left the potential's cell as it was.", "A label such as Mg1 counts that element's sites, in the structure's order.", "The formation energy is relative to fcc Ca, hcp Mg and black As (not its usual form).", "Our list of phases has no other structure of this formula, so none was compared.", "The gap in r²SCAN is typically 20 to 30% too narrow, by our tests."], "structure": {"cell": {"a": 4.304, "c": 13.853}, "sites": [["Ca", "1a", 0, 0, 0], ["Mg", "1b", 0, 0, 0.5], ["Mg", "2d", "1/3", "2/3", 0.1895], ["Mg", "2d", "1/3", "2/3", 0.6726], ["As", "2d", "1/3", "2/3", 0.3873], ["As", "2d", "1/3", "2/3", 0.8703]], "relaxed_in": "r²SCAN", "before_relaxation": {"source": "a calculated one, made by putting other elements into a structure from the Materials Project or the Crystallography Open Database and relaxing it with the learned potential PET-OMat", "space_group": "P-3m1", "cell": {"a": 4.346, "c": 13.831}, "sites": [["Ca", "1a", 0, 0, 0], ["Mg", "1b", 0, 0, 0.5], ["Mg", "2d", "1/3", "2/3", 0.1898], ["Mg", "2d", "1/3", "2/3", 0.6717], ["As", "2d", "1/3", "2/3", 0.3893], ["As", "2d", "1/3", "2/3", 0.8709]]}}, "values": {"formation_energy_eV_per_atom": -0.948, "energy_above_hull_meV_per_atom": 17, "cohesive_energy_eV_per_atom": 3.16, "band_gap_eV": 1.51, "gap_is_direct": false, "least_direct_gap_eV": 1.92, "density_g_per_cm3": 3.45, "volume_Å3_per_atom": 22.22, "magnetic_order": "none", "dimensions_of_bonding": 3, "is_polar": false, "nearest_neighbours_Å": {"Mg–As": 2.62, "Ca–As": 3.07}, "neighbours": {"Ca": "6 As at 3.07 Å [CaAs₆ octahedron]", "Mg1": "6 As at 2.93 Å [MgAs₆ octahedron, angles 86 to 94°]", "Mg2": "4 As (3 at 2.62 and 1 at 2.74 Å) [MgAs₄ tetrahedron]", "Mg3": "4 As (3 at 2.62 and 1 at 2.74 Å) [MgAs₄ tetrahedron]", "As1": "7 Mg (3 at 2.62, 1 at 2.74 and 3 at 2.93 Å)", "As2": "4 Mg (3 at 2.62 and 1 at 2.74 Å) and 3 Ca at 3.07 Å"}, "shortest_distances_of_other_pairs_Å": {"Mg–Mg": 3.13, "Ca–Mg": 3.61}, "lowest_mixture_of_other_formulas": [{"formula": "Mg3As2", "space_group": "Ia-3", "share_of_atoms": 0.5, "formation_energy_eV_per_atom": -0.794, "structure_is_from": "the Materials Project"}, {"formula": "CaMg2As2", "space_group": "P-3m1", "share_of_atoms": 0.5, "formation_energy_eV_per_atom": -1.137, "structure_is_from": "the Materials Project"}], "energy_above_that_mixture_meV_per_atom": 17}, "notes_on_the_results": {"notes": ["Through its 6 As, Ca shares edges with 6 Ca and 6 Mg, and corners with 12 Mg. Through its 6 As, Mg1 shares edges with 12 Mg, and corners with 12 Mg (Mg–As–Mg 122 to 166°). Through its 4 As, Mg2 shares edges with 3 Ca and 3 Mg, and corners with 3 Ca and 9 Mg (Mg–As–Mg 111 to 122°). Through its 4 As, Mg3 shares edges with 6 Mg, and corners with 3 Ca and 9 Mg (Mg–As–Mg 110 to 166°).", "No moments survive from a start with parallel spins.", "The band gap is indirect, from Γ to a point near k = (0, 0.49, 0.16). The least direct gap lies at Γ. Here k is in the reciprocal axes of the conventional cell."]}, "run_times": {"relaxation_and_ground_state": ["The learned potential PET-MAD, first guess at the structure, which DFT may not use (10 atoms): 13 s on 4 vCPUs (Intel Xeon).", "r²SCAN single point, 2 runs (10 atoms): 10 s (54 k-points, spin-polarised) and 10 s (225 k-points) on 4 vCPUs (AMD EPYC).", "r²SCAN relaxation (10 atoms, 54 k-points, 4 steps): 10 s on 4 vCPUs (AMD EPYC).", "r²SCAN single point with band energies, 3 runs (10 atoms, 54 k-points): from 6 s (bands at 15 k-points) to 14 s (bands at 60 k-points) on 4 vCPUs (AMD EPYC), summing to 27 s.", "Together these used 4.7 vCPU-minutes."]}}